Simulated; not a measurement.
{"formula": "CaCu4As3", "space_group": "P4/mmm", "property": "Bader charges", "method": {"name": "r²SCAN, with Bader's analysis of the density", "program": "our DFT code", "known_error": "In our tests on over 100 crystals, our DFT code's and VASP's mean charges of an element differed by 0.01 e in the median, and by about 0.3 e at most, in perchlorates, where our DFT code's match a calculation with all the electrons."}, "notes": ["Sites are numbered by element in the order of the structure's list, and are given only where an element's atoms differ by 0.05 e or more.", "A Bader charge is not an oxidation state: in a salt it's usually smaller, and in an alloy it also counts how the atoms share the space.", "Our own script averages the atoms' charges, and gives any maximum of the density on a bond between two like atoms of a non-metal or metalloid to those atoms.", "Electrons between the atoms, as in an electride, count as an atom's unless the density has a maximum there."], "values": {"mean_charges_e": {"Ca": 1.43, "Cu": 0.19, "As": -0.74}, "charges_of_unlike_sites_e": {"As1": -0.64, "As2": -0.78}, "mean_basin_volumes_Å3": {"Ca": 13.6, "Cu": 13.7, "As": 21.7}}, "structure": {"cell": {"a": 4.112, "c": 7.889}, "sites": [["Ca", "1a", 0, 0, 0], ["Cu", "4i", 0, 0.5, 0.3244], ["As", "1b", 0, 0, 0.5], ["As", "2h", 0.5, 0.5, 0.16]], "relaxed_in": "r²SCAN", "starting_structure": "a calculated one from the Alexandria database"}, "ground_state": {"method": "r²SCAN", "program": "our DFT code", "energy_above_hull_meV_per_atom": 18, "magnetic_order": "none"}, "run_times": {"this_property": ["Our DFT code, r²SCAN single point with Bader charges (8 atoms, 648 k-points): 23 s on 4 vCPUs (AMD EPYC)."]}}